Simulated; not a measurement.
{"series": "XPS lines: interstitial O in a stack of amorphous Al₂O₃ on amorphous InGaZn₄O₇, by its depth at interface 2, amorphous InGaZn₄O₇ over amorphous Al₂O₃", "what_changes": "its depth. The atom with the hole differs too, as each member says", "about": "These values are gathered from the members' own records, and the series may have further members that aren't given here. A pair of members is compared in the methods that have both. The methods disagree on it if two put it in opposite orders, each by more than any stated margin, and it's otherwise too close to tell if one is within that margin. Signs are counted likewise. A percentage is null where the mean size is within the margin. Agreement between methods doesn't show that they're right.", "quantities": [{"quantity": "the change that the defect makes in an atom's In 3d binding energy, in eV, with the defect in charge −2", "methods_and_checks": ["XPS binding energies by ΔSCF in VASP 6.6.1, with plane waves to 420 eV and PAW potentials, in the screened hybrid HSE06, the meta-GGA r²SCAN and the GGA PBEsol, each self-consistent. A binding energy is the total energy with one core electron taken from one atom, less the ground state's, with the atoms held. The valence electrons relax about the hole. The hole is spherical and has no spin, and the other core electrons are frozen, so there are no multiplets, spin–orbit splittings, satellites or widths. The structures were relaxed beforehand in our DFT code's HSE06. The runs have the one k-point (¼, ¼, ¼). The electron leaves the cell, and the hole's periodic images are removed by this study's own solution of Komsa and Pasquarello's model, with the layers' calculated optical permittivities. That leaves a lone hole at its nearest interface, with the thick layer on each side going on for ever, and with any layer of under 8.5 Å between them as it is. No layer has free carriers. The defect has the lowest form that a search found near its site, from starts that were built by rule or proposed by learned potentials. It's named as it was built, and its bonds show what it became. Only a few of the added and near atoms have a hole. Most near ones were picked for a bond to an added atom or for the largest change of their potential in our DFT code, so they aren't typical. Each charge has the spin that a search for lower electronic states found in our DFT code, and keeps it with the hole. Of the charges that stayed at the defect, those given are up to three that HSE06 has lowest as the Fermi level crosses the upper half of the gap of amorphous InGaZn₄O₇, with the one at its top, and the neutral one of a bare O vacancy. None under −4 was tried, and those over +4 only for some impurities and added protons. The defect's own images are removed by that model too, with static permittivities, and its cell is lined up with the clean stack at the far atoms. Each binding energy is calculated as a difference from the same line in a gas. A shift uses no measured value. The valence edge of amorphous InGaZn₄O₇ is its bulk's, at the layer's middle in the clean stack, in each functional's own bands, and a crystal's includes spin–orbit coupling. Its distance from this cell's last filled level is our DFT code's, with r²SCAN's for PBEsol. A measurement from the Fermi level is higher by that level's height over the edge. Against measurements, this study's HSE06 values (r²SCAN's at metals) were off on average by 0.32 eV (28.4%) in 55 shifts of atoms at interfaces or defects (with the right sign in 50 of the 51 of 0.3 eV or more), 0.33 eV (12.1%) in 16 shifts between layers (with the right sign in 16 of the 16 of 0.3 eV or more) and 0.42 eV (42% of a typical shift of 1 eV) in 38 lines counted from another element's or from a metal's Fermi level. Our marks are 25% with nine right signs in ten for each of the first two groups, and 0.5 eV for the third. By those, the first misses. Without GeO₂'s values, whose miss led us to change Ge's PAW file, the first group was 0.29 eV (26.6%) off, and the first misses. 49 more measured values have no calculated one. A measured peak's assignment to a bonding is itself often inferred, and some were measured on another shell, as Ga's and Ge's 3d. Of the shifts in the first two groups, In's 2 were 0.20 eV (41%) off, too small. As a test of the frozen core, HSE06's shifts between gas molecules were set against all-electron ΔSCF in PySCF: In 3d was, in one shift, within 0.01 eV (1%). Each value is one atom's, in one small model, and atoms of one bonding differ by a few tenths of an eV in a glass. The core is frozen but for the hole."], "members": [{"member": "interstitial O, 1.9 Å into the amorphous Al₂O₃ from interface 2: In20, bonded to the added O, with bonds to six O", "note": "With the defect in charge −2, the added atom has displaced one of the stack's own, which leaves O109 as the interstitial, and the place and centre given are O109's; 11 bonds beyond the defect's own atoms have formed or broken, so the changes include a rearrangement of the stack."}, {"member": "interstitial O, 2.2 Å into the amorphous InGaZn₄O₇ from interface 2: In20, bonded to the added O, with bonds to five O", "note": "With the defect in charge −2, 11 bonds beyond the defect's own atoms have formed or broken, so the changes include a rearrangement of the stack."}]}, {"quantity": "the change that the defect makes in an atom's O 1s binding energy, in eV, with the defect in charge −2", "methods_and_checks": ["XPS binding energies by ΔSCF in VASP 6.6.1, with plane waves to 420 eV and PAW potentials, in the screened hybrid HSE06, the meta-GGA r²SCAN and the GGA PBEsol, each self-consistent. A binding energy is the total energy with one core electron taken from one atom, less the ground state's, with the atoms held. The valence electrons relax about the hole. The hole is spherical and has no spin, and the other core electrons are frozen, so there are no multiplets, spin–orbit splittings, satellites or widths. The structures were relaxed beforehand in our DFT code's HSE06. The runs have the one k-point (¼, ¼, ¼). The electron leaves the cell, and the hole's periodic images are removed by this study's own solution of Komsa and Pasquarello's model, with the layers' calculated optical permittivities. That leaves a lone hole at its nearest interface, with the thick layer on each side going on for ever, and with any layer of under 8.5 Å between them as it is. No layer has free carriers. The defect has the lowest form that a search found near its site, from starts that were built by rule or proposed by learned potentials. It's named as it was built, and its bonds show what it became. Only a few of the added and near atoms have a hole. Most near ones were picked for a bond to an added atom or for the largest change of their potential in our DFT code, so they aren't typical. Each charge has the spin that a search for lower electronic states found in our DFT code, and keeps it with the hole. Of the charges that stayed at the defect, those given are up to three that HSE06 has lowest as the Fermi level crosses the upper half of the gap of amorphous InGaZn₄O₇, with the one at its top, and the neutral one of a bare O vacancy. None under −4 was tried, and those over +4 only for some impurities and added protons. The defect's own images are removed by that model too, with static permittivities, and its cell is lined up with the clean stack at the far atoms. Each binding energy is calculated as a difference from the same line in a gas, and put on an absolute scale by the measured O 1s at 539.9 eV in H₂O (as given in Huang, J. Chem. Theory Comput., 20, 7990, 2024). A shift uses no measured value. The valence edge of amorphous InGaZn₄O₇ is its bulk's, at the layer's middle in the clean stack, in each functional's own bands, and a crystal's includes spin–orbit coupling. Its distance from this cell's last filled level is our DFT code's, with r²SCAN's for PBEsol. A measurement from the Fermi level is higher by that level's height over the edge. Against measurements, this study's HSE06 values (r²SCAN's at metals) were off on average by 0.32 eV (28.4%) in 55 shifts of atoms at interfaces or defects (with the right sign in 50 of the 51 of 0.3 eV or more), 0.33 eV (12.1%) in 16 shifts between layers (with the right sign in 16 of the 16 of 0.3 eV or more) and 0.42 eV (42% of a typical shift of 1 eV) in 38 lines counted from another element's or from a metal's Fermi level. Our marks are 25% with nine right signs in ten for each of the first two groups, and 0.5 eV for the third. By those, the first misses. Without GeO₂'s values, whose miss led us to change Ge's PAW file, the first group was 0.29 eV (26.6%) off, and the first misses. 49 more measured values have no calculated one. A measured peak's assignment to a bonding is itself often inferred, and some were measured on another shell, as Ga's and Ge's 3d. Of the shifts in the first two groups, O's 12 were 0.50 eV (32.1%) off. As a test of the frozen core, HSE06's shifts between gas molecules were set against all-electron ΔSCF in PySCF: O 1s was, on average over 15 shifts, 0.02 eV (1%) off. Each value is one atom's, in one small model, and atoms of one bonding differ by a few tenths of an eV in a glass. The core is frozen but for the hole."], "members": [{"member": "interstitial O, 1.9 Å into the amorphous Al₂O₃ from interface 2: O223, 6.9 Å from the defect's centre, with bonds to three Al", "note": "With the defect in charge −2, the added atom has displaced one of the stack's own, which leaves O109 as the interstitial, and the place and centre given are O109's; 11 bonds beyond the defect's own atoms have formed or broken, so the changes include a rearrangement of the stack."}, {"member": "interstitial O, 0.6 Å into the amorphous Al₂O₃ from interface 2: O113, 2.5 Å from the defect's centre, with bonds to two In, one Al and one Zn", "note": "With the defect in charge −2, 9 bonds beyond the defect's own atoms have formed or broken, so the changes include a rearrangement of the stack.", "PBEsol": -0.5}, {"member": "interstitial O, 2.2 Å into the amorphous InGaZn₄O₇ from interface 2: O139, 2.8 Å from the defect's centre, with bonds to two In and one Zn", "note": "With the defect in charge −2, 11 bonds beyond the defect's own atoms have formed or broken, so the changes include a rearrangement of the stack."}]}, {"quantity": "the added atom's O 1s binding energy on a scale that puts the mean O 1s line of the amorphous Al₂O₃ at 531 eV, in eV, with the defect in charge −2", "methods_and_checks": ["XPS binding energies by ΔSCF in VASP 6.6.1, with plane waves to 420 eV and PAW potentials, in the screened hybrid HSE06, the meta-GGA r²SCAN and the GGA PBEsol, each self-consistent. A binding energy is the total energy with one core electron taken from one atom, less the ground state's, with the atoms held. The valence electrons relax about the hole. The hole is spherical and has no spin, and the other core electrons are frozen, so there are no multiplets, spin–orbit splittings, satellites or widths. The structures were relaxed beforehand in our DFT code's HSE06. The runs have the one k-point (¼, ¼, ¼). The electron leaves the cell, and the hole's periodic images are removed by this study's own solution of Komsa and Pasquarello's model, with the layers' calculated optical permittivities. That leaves a lone hole at its nearest interface, with the thick layer on each side going on for ever, and with any layer of under 8.5 Å between them as it is. No layer has free carriers. The defect has the lowest form that a search found near its site, from starts that were built by rule or proposed by learned potentials. It's named as it was built, and its bonds show what it became. Only a few of the added and near atoms have a hole. Most near ones were picked for a bond to an added atom or for the largest change of their potential in our DFT code, so they aren't typical. Each charge has the spin that a search for lower electronic states found in our DFT code, and keeps it with the hole. Of the charges that stayed at the defect, those given are up to three that HSE06 has lowest as the Fermi level crosses the upper half of the gap of amorphous InGaZn₄O₇, with the one at its top, and the neutral one of a bare O vacancy. None under −4 was tried, and those over +4 only for some impurities and added protons. The defect's own images are removed by that model too, with static permittivities, and its cell is lined up with the clean stack at the far atoms. Each binding energy is calculated as a difference from the same line in a gas, and put on an absolute scale by the measured O 1s at 539.9 eV in H₂O (as given in Huang, J. Chem. Theory Comput., 20, 7990, 2024). A shift uses no measured value. The valence edge of amorphous InGaZn₄O₇ is its bulk's, at the layer's middle in the clean stack, in each functional's own bands, and a crystal's includes spin–orbit coupling. Its distance from this cell's last filled level is our DFT code's, with r²SCAN's for PBEsol. A measurement from the Fermi level is higher by that level's height over the edge. Against measurements, this study's HSE06 values (r²SCAN's at metals) were off on average by 0.32 eV (28.4%) in 55 shifts of atoms at interfaces or defects (with the right sign in 50 of the 51 of 0.3 eV or more), 0.33 eV (12.1%) in 16 shifts between layers (with the right sign in 16 of the 16 of 0.3 eV or more) and 0.42 eV (42% of a typical shift of 1 eV) in 38 lines counted from another element's or from a metal's Fermi level. Our marks are 25% with nine right signs in ten for each of the first two groups, and 0.5 eV for the third. By those, the first misses. Without GeO₂'s values, whose miss led us to change Ge's PAW file, the first group was 0.29 eV (26.6%) off, and the first misses. 49 more measured values have no calculated one. A measured peak's assignment to a bonding is itself often inferred, and some were measured on another shell, as Ga's and Ge's 3d. Of the shifts in the first two groups, O's 12 were 0.50 eV (32.1%) off. As a test of the frozen core, HSE06's shifts between gas molecules were set against all-electron ΔSCF in PySCF: O 1s was, on average over 15 shifts, 0.02 eV (1%) off. Each value is a layer's mean, in one small model, and atoms of one bonding differ by a few tenths of an eV in a glass. The core is frozen but for the hole."], "members": [{"member": "interstitial O, 1.9 Å into the amorphous Al₂O₃ from interface 2: O274, added, and now on one of the stack's own sites, with bonds to two Al and one In", "note": "With the defect in charge −2, the added atom has displaced one of the stack's own, which leaves O109 as the interstitial, and the place and centre given are O109's; 11 bonds beyond the defect's own atoms have formed or broken, so the changes include a rearrangement of the stack."}, {"member": "interstitial O, 0.6 Å into the amorphous Al₂O₃ from interface 2: O274, added, with bonds to two Al and one Ga", "note": "With the defect in charge −2, 9 bonds beyond the defect's own atoms have formed or broken, so the changes include a rearrangement of the stack."}]}, {"quantity": "the change that the defect makes in an atom's In 3d binding energy, in eV, with the defect in charge 0", "methods_and_checks": ["XPS binding energies by ΔSCF in VASP 6.6.1, with plane waves to 420 eV and PAW potentials, in the screened hybrid HSE06, the meta-GGA r²SCAN and the GGA PBEsol, each self-consistent. A binding energy is the total energy with one core electron taken from one atom, less the ground state's, with the atoms held. The valence electrons relax about the hole. The hole is spherical and has no spin, and the other core electrons are frozen, so there are no multiplets, spin–orbit splittings, satellites or widths. The structures were relaxed beforehand in our DFT code's HSE06. The runs have the one k-point (¼, ¼, ¼). The electron leaves the cell, and the hole's periodic images are removed by this study's own solution of Komsa and Pasquarello's model, with the layers' calculated optical permittivities. That leaves a lone hole at its nearest interface, with the thick layer on each side going on for ever, and with any layer of under 8.5 Å between them as it is. No layer has free carriers. The defect has the lowest form that a search found near its site, from starts that were built by rule or proposed by learned potentials. It's named as it was built, and its bonds show what it became. Only a few of the added and near atoms have a hole. Most near ones were picked for a bond to an added atom or for the largest change of their potential in our DFT code, so they aren't typical. Each charge has the spin that a search for lower electronic states found in our DFT code, and keeps it with the hole. Of the charges that stayed at the defect, those given are up to three that HSE06 has lowest as the Fermi level crosses the upper half of the gap of amorphous InGaZn₄O₇, with the one at its top, and the neutral one of a bare O vacancy. None under −4 was tried, and those over +4 only for some impurities and added protons. The defect's own images are removed by that model too, with static permittivities, and its cell is lined up with the clean stack at the far atoms. Each binding energy is calculated as a difference from the same line in a gas. A shift uses no measured value. The valence edge of amorphous InGaZn₄O₇ is its bulk's, at the layer's middle in the clean stack, in each functional's own bands, and a crystal's includes spin–orbit coupling. Its distance from this cell's last filled level is our DFT code's, with r²SCAN's for PBEsol. A measurement from the Fermi level is higher by that level's height over the edge. Against measurements, this study's HSE06 values (r²SCAN's at metals) were off on average by 0.32 eV (28.4%) in 55 shifts of atoms at interfaces or defects (with the right sign in 50 of the 51 of 0.3 eV or more), 0.33 eV (12.1%) in 16 shifts between layers (with the right sign in 16 of the 16 of 0.3 eV or more) and 0.42 eV (42% of a typical shift of 1 eV) in 38 lines counted from another element's or from a metal's Fermi level. Our marks are 25% with nine right signs in ten for each of the first two groups, and 0.5 eV for the third. By those, the first misses. Without GeO₂'s values, whose miss led us to change Ge's PAW file, the first group was 0.29 eV (26.6%) off, and the first misses. 49 more measured values have no calculated one. A measured peak's assignment to a bonding is itself often inferred, and some were measured on another shell, as Ga's and Ge's 3d. Of the shifts in the first two groups, In's 2 were 0.20 eV (41%) off, too small. As a test of the frozen core, HSE06's shifts between gas molecules were set against all-electron ΔSCF in PySCF: In 3d was, in one shift, within 0.01 eV (1%). Each value is one atom's, in one small model, and atoms of one bonding differ by a few tenths of an eV in a glass. The core is frozen but for the hole."], "members": [{"member": "interstitial O, 1.4 Å into the amorphous Al₂O₃ from interface 2: In20, bonded to the added O, with bonds to six O", "note": "With the defect in charge 0, the added atom has pushed one of the stack's own over 2 Å away; 10 bonds beyond the defect's own atoms have formed or broken, so the changes include a rearrangement of the stack.", "HSE06": -0.03, "r²SCAN": -0.03, "PBEsol": -0.03}, {"member": "interstitial O, 6.4 Å into the amorphous InGaZn₄O₇ from interface 2: In20, bonded to the added O, with bonds to six O", "note": "With the defect in charge 0, the added atom has displaced one of the stack's own, which leaves O131 as the interstitial, and the place and centre given are O131's; O139 lies 3.5 Å from its own site in the clean stack; 12 bonds beyond the defect's own atoms have formed or broken, so the changes include a rearrangement of the stack.", "HSE06": -0.11, "r²SCAN": -0.1, "PBEsol": -0.1}], "agreement": {"margin": 0.1, "all methods": {"on_each_member's_sign": {"agree": 0, "disagree": 0, "too_close_to_tell": 2}, "on_each_pair's_order": {"agree": 0, "disagree": 0, "too_close_to_tell": 1}}, "r²SCAN against HSE06": {"on_each_member's_sign": {"agree": 0, "disagree": 0, "too_close_to_tell": 2}, "on_each_pair's_order": {"agree": 0, "disagree": 0, "too_close_to_tell": 1}, "mean_difference": 0.005, "mean_absolute_difference_as_percent_of_the_mean_size": null, "mean_absolute_difference_in_changes_between_members_as_percent_of_their_mean_size": null}, "PBEsol against HSE06": {"on_each_member's_sign": {"agree": 0, "disagree": 0, "too_close_to_tell": 2}, "on_each_pair's_order": {"agree": 0, "disagree": 0, "too_close_to_tell": 1}, "mean_difference": 0.005, "mean_absolute_difference_as_percent_of_the_mean_size": null, "mean_absolute_difference_in_changes_between_members_as_percent_of_their_mean_size": null}}}, {"quantity": "the change that the defect makes in an atom's O 1s binding energy, in eV, with the defect in charge 0", "methods_and_checks": ["XPS binding energies by ΔSCF in VASP 6.6.1, with plane waves to 420 eV and PAW potentials, in the screened hybrid HSE06, the meta-GGA r²SCAN and the GGA PBEsol, each self-consistent. A binding energy is the total energy with one core electron taken from one atom, less the ground state's, with the atoms held. The valence electrons relax about the hole. The hole is spherical and has no spin, and the other core electrons are frozen, so there are no multiplets, spin–orbit splittings, satellites or widths. The structures were relaxed beforehand in our DFT code's HSE06. The runs have the one k-point (¼, ¼, ¼). The electron leaves the cell, and the hole's periodic images are removed by this study's own solution of Komsa and Pasquarello's model, with the layers' calculated optical permittivities. That leaves a lone hole at its nearest interface, with the thick layer on each side going on for ever, and with any layer of under 8.5 Å between them as it is. No layer has free carriers. The defect has the lowest form that a search found near its site, from starts that were built by rule or proposed by learned potentials. It's named as it was built, and its bonds show what it became. Only a few of the added and near atoms have a hole. Most near ones were picked for a bond to an added atom or for the largest change of their potential in our DFT code, so they aren't typical. Each charge has the spin that a search for lower electronic states found in our DFT code, and keeps it with the hole. Of the charges that stayed at the defect, those given are up to three that HSE06 has lowest as the Fermi level crosses the upper half of the gap of amorphous InGaZn₄O₇, with the one at its top, and the neutral one of a bare O vacancy. None under −4 was tried, and those over +4 only for some impurities and added protons. The defect's own images are removed by that model too, with static permittivities, and its cell is lined up with the clean stack at the far atoms. Each binding energy is calculated as a difference from the same line in a gas, and put on an absolute scale by the measured O 1s at 539.9 eV in H₂O (as given in Huang, J. Chem. Theory Comput., 20, 7990, 2024). A shift uses no measured value. The valence edge of amorphous InGaZn₄O₇ is its bulk's, at the layer's middle in the clean stack, in each functional's own bands, and a crystal's includes spin–orbit coupling. Its distance from this cell's last filled level is our DFT code's, with r²SCAN's for PBEsol. A measurement from the Fermi level is higher by that level's height over the edge. Against measurements, this study's HSE06 values (r²SCAN's at metals) were off on average by 0.32 eV (28.4%) in 55 shifts of atoms at interfaces or defects (with the right sign in 50 of the 51 of 0.3 eV or more), 0.33 eV (12.1%) in 16 shifts between layers (with the right sign in 16 of the 16 of 0.3 eV or more) and 0.42 eV (42% of a typical shift of 1 eV) in 38 lines counted from another element's or from a metal's Fermi level. Our marks are 25% with nine right signs in ten for each of the first two groups, and 0.5 eV for the third. By those, the first misses. Without GeO₂'s values, whose miss led us to change Ge's PAW file, the first group was 0.29 eV (26.6%) off, and the first misses. 49 more measured values have no calculated one. A measured peak's assignment to a bonding is itself often inferred, and some were measured on another shell, as Ga's and Ge's 3d. Of the shifts in the first two groups, O's 12 were 0.50 eV (32.1%) off. As a test of the frozen core, HSE06's shifts between gas molecules were set against all-electron ΔSCF in PySCF: O 1s was, on average over 15 shifts, 0.02 eV (1%) off. Each value is one atom's, in one small model, and atoms of one bonding differ by a few tenths of an eV in a glass. The core is frozen but for the hole."], "members": [{"member": "interstitial O, 1.4 Å into the amorphous Al₂O₃ from interface 2: O223, 2.8 Å from the defect's centre, with bonds to two Al and one O", "note": "With the defect in charge 0, the added atom has pushed one of the stack's own over 2 Å away; 10 bonds beyond the defect's own atoms have formed or broken, so the changes include a rearrangement of the stack."}, {"member": "interstitial O, 0.3 Å into the amorphous Al₂O₃ from interface 2: O113, bonded to the added O, with bonds to one In, one O and one Zn", "HSE06": 2.17, "r²SCAN": 2.11}, {"member": "interstitial O, 6.4 Å into the amorphous InGaZn₄O₇ from interface 2: O139, 1.5 Å from the defect's centre, with bonds to two In, one O and one Zn", "note": "With the defect in charge 0, the added atom has displaced one of the stack's own, which leaves O131 as the interstitial, and the place and centre given are O131's; O139 lies 3.5 Å from its own site in the clean stack; 12 bonds beyond the defect's own atoms have formed or broken, so the changes include a rearrangement of the stack.", "HSE06": 2.98, "r²SCAN": 2.87}]}, {"quantity": "the added atom's O 1s binding energy on a scale that puts the mean O 1s line of the amorphous Al₂O₃ at 531 eV, in eV, with the defect in charge 0", "methods_and_checks": ["XPS binding energies by ΔSCF in VASP 6.6.1, with plane waves to 420 eV and PAW potentials, in the screened hybrid HSE06, the meta-GGA r²SCAN and the GGA PBEsol, each self-consistent. A binding energy is the total energy with one core electron taken from one atom, less the ground state's, with the atoms held. The valence electrons relax about the hole. The hole is spherical and has no spin, and the other core electrons are frozen, so there are no multiplets, spin–orbit splittings, satellites or widths. The structures were relaxed beforehand in our DFT code's HSE06. The runs have the one k-point (¼, ¼, ¼). The electron leaves the cell, and the hole's periodic images are removed by this study's own solution of Komsa and Pasquarello's model, with the layers' calculated optical permittivities. That leaves a lone hole at its nearest interface, with the thick layer on each side going on for ever, and with any layer of under 8.5 Å between them as it is. No layer has free carriers. The defect has the lowest form that a search found near its site, from starts that were built by rule or proposed by learned potentials. It's named as it was built, and its bonds show what it became. Only a few of the added and near atoms have a hole. Most near ones were picked for a bond to an added atom or for the largest change of their potential in our DFT code, so they aren't typical. Each charge has the spin that a search for lower electronic states found in our DFT code, and keeps it with the hole. Of the charges that stayed at the defect, those given are up to three that HSE06 has lowest as the Fermi level crosses the upper half of the gap of amorphous InGaZn₄O₇, with the one at its top, and the neutral one of a bare O vacancy. None under −4 was tried, and those over +4 only for some impurities and added protons. The defect's own images are removed by that model too, with static permittivities, and its cell is lined up with the clean stack at the far atoms. Each binding energy is calculated as a difference from the same line in a gas, and put on an absolute scale by the measured O 1s at 539.9 eV in H₂O (as given in Huang, J. Chem. Theory Comput., 20, 7990, 2024). A shift uses no measured value. The valence edge of amorphous InGaZn₄O₇ is its bulk's, at the layer's middle in the clean stack, in each functional's own bands, and a crystal's includes spin–orbit coupling. Its distance from this cell's last filled level is our DFT code's, with r²SCAN's for PBEsol. A measurement from the Fermi level is higher by that level's height over the edge. Against measurements, this study's HSE06 values (r²SCAN's at metals) were off on average by 0.32 eV (28.4%) in 55 shifts of atoms at interfaces or defects (with the right sign in 50 of the 51 of 0.3 eV or more), 0.33 eV (12.1%) in 16 shifts between layers (with the right sign in 16 of the 16 of 0.3 eV or more) and 0.42 eV (42% of a typical shift of 1 eV) in 38 lines counted from another element's or from a metal's Fermi level. Our marks are 25% with nine right signs in ten for each of the first two groups, and 0.5 eV for the third. By those, the first misses. Without GeO₂'s values, whose miss led us to change Ge's PAW file, the first group was 0.29 eV (26.6%) off, and the first misses. 49 more measured values have no calculated one. A measured peak's assignment to a bonding is itself often inferred, and some were measured on another shell, as Ga's and Ge's 3d. Of the shifts in the first two groups, O's 12 were 0.50 eV (32.1%) off. As a test of the frozen core, HSE06's shifts between gas molecules were set against all-electron ΔSCF in PySCF: O 1s was, on average over 15 shifts, 0.02 eV (1%) off. Each value is a layer's mean, in one small model, and atoms of one bonding differ by a few tenths of an eV in a glass. The core is frozen but for the hole."], "members": [{"member": "interstitial O, 1.4 Å into the amorphous Al₂O₃ from interface 2: O274, added, with bonds to two Al and one In", "note": "With the defect in charge 0, the added atom has pushed one of the stack's own over 2 Å away; 10 bonds beyond the defect's own atoms have formed or broken, so the changes include a rearrangement of the stack."}, {"member": "interstitial O, 0.3 Å into the amorphous Al₂O₃ from interface 2: O274, added, with bonds to one Al and one O", "HSE06": 532.57}]}]}